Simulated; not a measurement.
{"material": "amorphous SiO₂/largely crystalline HfO₂ with an oxide layer of 50% Pm and 50% Zr, at 3.6×10¹⁴ cations/cm²", "family": "thinner and thicker dipole layers between amorphous silica and largely crystalline hafnia", "design": {"dopant": "Pm", "codopant": "Zr", "share": 50, "cations": 4}, "added_cations_1e14_per_cm2": {"Pm": 1.81, "Zr": 1.81}, "method": "Learned potentials made this structure. NEP89 quenched the two films, and PET-MAD relaxed them, and then, with every mass set to 25 u, melted the middle of the stack at 5000 K, held it at 3200 K for 4.5 ps, cooled it to 1400 K in 9 ps and then to 100 K, and relaxed it. r²SCAN in our DFT code at 500 eV (PAW, Γ point, dipole correction) then relaxed it for up to 12 steps, towards 0.12 eV/Å. Atoms tagged 0 stayed where the potentials put them, and those tagged 2 moved as one body. The undoped stacks' and crystalline oxides' values were calculated beforehand in our DFT code, with the same PAW files. A threshold shift is the vacuum step of a blank, which is the same stack with a layer of HfO₂, less this stack's. The learned potential is poor for open 4f shells, so it melted La in place of Pm, and only the DFT relaxation tells the two apart. There Pm is trivalent, with its 4f electrons held in the core, so their levels are left out of the gap. The blank's layer has as many cations as this one. What HSE06 adds to the blank is taken from a blank with eight. No cell was tested for whether bonds still join the silica to the hafnia.", "check_against_measurements": "At this dose the method failed its check. With La, Al and Y, mean shifts from the blank were 0.165 V off, where predicting no shift gives 0.166, though the three came out in the measured order. From the stack with no layer, which wasn't the check's zero, they were 0.05 V off. The measured values were interpolated or scaled from other doses, and the other elements and quantities are unchecked at this one. No measured shift was compared for Pm. No measured shift was compared for Zr.", "limits": "There is no silicon channel, gate metal or fixed charge, and the layer was put at the interface by hand. The potentials have no explicit long-range electrostatics. PET-MAD's energies favour large dipoles more than r²SCAN's do, so it probably exaggerates differences between layers. The slab's free faces can set its gap. The melt's height is fixed by an assumed volume for each oxide, which the added thickness mostly repeats.", "note": "This is one small glass. Its step scatters from glass to glass by 0.6 to 1.2 V, depending on the layer, so only the mean of many is a prediction. A state's shares are as our DFT code divides it among the atoms, and another division would give other shares.", "caution": "Some of these results are doubtful; see the notes after them.", "zero_of_the_shifts": "The blank only adds HfO₂ to HfO₂, which should shift nothing, yet its vacuum step lies 0.21 ± 0.05 V from that of the stack with no layer, for an unknown cause. So the zero of these shifts is unsure by about that much, and those from the blank were mostly more negative than the measured ones.", "threshold_shift_of_all_cells_V": {"mean": -0.258, "standard_error": 0.069, "cells": 127, "mean_from_the_stack_with_no_layer": -0.045}, "r2SCAN": {"vacuum_step_hafnia_less_silica_eV": -1.239, "slab_gap_eV": 4.456, "highest_filled_state_shares": {"O": 0.95, "Si": 0.0, "Hf": 0.04, "Zr": 0.0, "Pm": 0.0}, "lowest_empty_state_shares": {"O": 0.38, "Si": 0.01, "Hf": 0.34, "Zr": 0.25, "Pm": 0.01}, "threshold_shift_V": -0.292, "largest_force_left_eV_per_angstrom": 0.108, "dopants": {"Pm": {"effective_coordination_number": 4.5, "oxygen_bond_angstrom": 2.329, "share_of_its_oxygens_on_Si": 0.7, "share_of_its_oxygens_on_Hf": 0.5}, "Zr": {"effective_coordination_number": 5.8, "oxygen_bond_angstrom": 2.146, "share_of_its_oxygens_on_Si": 0.27, "share_of_its_oxygens_on_Hf": 0.73}}, "Si_O_Si_bridges": 42, "oxygens_on_one_Si": 12, "O_O_bonds": 0}, "structure_from_the_learned_potentials": {"cell_angstrom": [10.5, 10.5, 28.0], "elements": "O O O O O O Si O Si Si Si O O O O O Si Si Si O O O O O O Si Si Si O O O Si O O O O Si O O O O Si O O O O Si Si O O Si Si O O Si O O O O O Si Si Si Si O O O Si O O O Si O O Hf O O Hf Hf Hf O O O Hf O O O O Hf O O O Hf O O Hf O O O O Hf O Hf O O Hf O O O O O O Hf Hf Hf O Hf Hf O O O Hf Hf O Hf O O O Hf O Hf O O O O O O O O Hf Hf O O Hf O Zr O Zr Pm O O O O Pm O", "tags": "01000110010010111010110110011101111010000110111101110000110000011010101022221112112112212212212122211122122221112211111112221112121121212122221111111111111", "positions_angstrom": [[2.609, 7.785, 8.375], [6.728, 6.078, 12.52], [5.663, 5.964, 8.592], [4.306, 8.141, 6.427], [8.296, 1.01, 6.263], [6.348, 8.442, 11.57], [9.956, 2.849, 11.684], [8.242, 5.737, 7.587], [5.286, 4.387, 8.526], [10.154, 8.54, 11.475], [10.488, 8.053, 6.541], [6.395, 3.799, 7.516], [0.861, 2.319, 12.338], [2.153, 3.563, 5.807], [5.01, 3.732, 10.01], [9.569, 9.592, 10.371], [3.699, 2.738, 10.104], [8.825, 5.439, 6.1], [1.24, 7.345, 9.179], [3.838, 4.085, 7.864], [4.031, 1.48, 9.15], [3.421, 2.085, 11.578], [0.274, 1.742, 6.096], [9.06, 3.184, 12.982], [2.384, 0.193, 12.828], [6.728, 1.001, 6.594], [0.624, 3.317, 6.341], [3.57, 10.093, 13.74], [7.607, 6.761, 9.948], [9.343, 1.672, 10.73], [6.477, 1.127, 8.221], [5.337, 0.522, 9.186], [0.107, 9.233, 12.833], [5.928, 0.375, 10.67], [6.715, 4.087, 14.335], [6.797, 8.0, 7.611], [0.952, 4.208, 9.402], [1.538, 8.068, 6.023], [9.853, 0.628, 8.291], [2.889, 5.972, 6.351], [6.051, 10.086, 6.17], [1.255, 2.637, 15.264], [10.332, 4.014, 10.575], [4.785, 4.361, 5.447], [1.238, 0.672, 10.391], [2.274, 3.416, 9.85], [1.958, 1.292, 11.753], [10.14, 0.524, 9.896], [9.567, 6.902, 5.803], [1.307, 5.753, 9.289], [6.274, 10.009, 12.006], [7.382, 7.186, 11.507], [9.976, 4.324, 5.771], [4.895, 9.647, 8.491], [7.15, 6.618, 8.404], [6.222, 2.207, 5.61], [3.238, 8.534, 13.882], [0.929, 7.848, 10.689], [7.487, 4.775, 5.338], [0.604, 3.731, 7.895], [3.409, 4.463, 6.33], [5.507, 8.925, 7.173], [6.265, 3.812, 5.896], [6.237, 5.677, 14.055], [5.017, 10.342, 13.022], [0.049, 7.833, 8.192], [0.148, 3.841, 15.433], [2.859, 7.511, 6.791], [8.908, 7.563, 11.944], [9.984, 9.557, 6.192], [7.615, 10.401, 12.756], [9.77, 0.587, 6.684], [8.959, 3.582, 20.648], [1.966, 8.833, 20.655], [7.209, 10.247, 21.134], [3.709, 1.187, 22.662], [5.406, 4.741, 17.079], [3.748, 0.667, 17.212], [1.911, 3.471, 18.524], [5.461, 2.334, 22.236], [2.104, 4.994, 17.119], [1.805, 2.199, 16.805], [3.714, 8.878, 22.614], [0.192, 0.805, 17.385], [0.908, 6.484, 14.978], [1.962, 6.112, 20.846], [7.212, 6.438, 22.658], [3.69, 7.457, 19.001], [7.211, 4.997, 21.132], [1.962, 3.584, 20.651], [0.08, 4.718, 18.775], [5.464, 3.58, 20.65], [3.71, 10.246, 21.137], [7.33, 7.502, 18.729], [8.961, 8.831, 20.652], [2.819, 6.865, 14.711], [0.212, 6.438, 22.66], [5.46, 0.86, 20.848], [7.211, 1.188, 22.658], [5.456, 7.264, 17.142], [7.189, 0.833, 17.196], [3.623, 2.207, 18.59], [8.96, 2.335, 22.233], [3.712, 3.629, 22.608], [2.605, 3.028, 14.496], [1.963, 7.582, 22.238], [1.961, 0.861, 20.847], [0.21, 1.189, 22.66], [3.713, 6.436, 22.658], [8.985, 7.13, 16.871], [8.624, 4.576, 16.698], [3.715, 4.657, 19.085], [0.211, 10.248, 21.136], [3.711, 4.997, 21.132], [9.079, 8.531, 18.421], [5.358, 2.061, 16.739], [5.408, 3.328, 18.502], [3.872, 6.054, 17.6], [7.251, 4.753, 18.953], [5.525, 10.06, 17.06], [2.869, 7.506, 16.533], [5.462, 7.584, 22.234], [1.961, 2.334, 22.236], [0.21, 8.879, 22.611], [5.573, 8.675, 18.567], [3.781, 9.995, 18.943], [9.008, 9.99, 16.9], [8.961, 0.858, 20.846], [2.042, 8.629, 18.512], [5.459, 8.832, 20.649], [7.175, 6.124, 17.166], [7.294, 10.01, 18.925], [5.462, 6.109, 20.843], [0.252, 2.19, 18.839], [7.209, 8.88, 22.608], [0.219, 1.318, 15.098], [7.211, 3.631, 22.61], [7.117, 2.208, 18.669], [0.208, 3.63, 22.607], [0.211, 4.998, 21.133], [8.962, 7.584, 22.237], [8.962, 6.11, 20.846], [0.181, 9.917, 18.985], [8.91, 3.444, 18.535], [1.922, 10.124, 17.119], [8.6, 3.142, 14.98], [4.561, 5.724, 14.266], [0.103, 5.807, 16.678], [9.16, 10.026, 14.276], [7.511, 1.446, 15.15], [9.012, 2.07, 17.022], [7.023, 6.528, 15.148], [3.717, 0.479, 15.101], [4.84, 2.587, 14.433], [0.486, 7.43, 18.204]]}, "structure_after_r2SCAN": {"cell_angstrom": [10.5, 10.5, 28.0], "elements": "O O O O O O Si O Si Si Si O O O O O Si Si Si O O O O O O Si Si Si O O O Si O O O O Si O O O O Si O O O O Si Si O O Si Si O O Si O O O O O Si Si Si Si O O O Si O O O Si O O Hf O O Hf Hf Hf O O O Hf O O O O Hf O O O Hf O O Hf O O O O Hf O Hf O O Hf O O O O O O Hf Hf Hf O Hf Hf O O O Hf Hf O Hf O O O Hf O Hf O O O O O O O O Hf Hf O O Hf O Zr O Zr Pm O O O O Pm O", "tags": "01000110010010111010110110011101111010000110111101110000110000011010101022221112112112212212212122211122122221112211111112221112121121212122221111111111111", "positions_angstrom": [[2.609, 7.785, 8.375], [6.73, 6.026, 12.346], [5.663, 5.964, 8.592], [4.306, 8.141, 6.427], [8.296, 1.01, 6.263], [6.408, 8.469, 11.574], [10.028, 2.864, 11.591], [8.242, 5.737, 7.587], [5.286, 4.387, 8.526], [10.188, 8.521, 11.474], [10.488, 8.053, 6.541], [6.395, 3.799, 7.516], [0.913, 2.29, 12.264], [2.153, 3.563, 5.807], [5.034, 3.726, 10.001], [9.616, 9.58, 10.365], [3.724, 2.74, 10.067], [8.825, 5.439, 6.1], [1.248, 7.341, 9.168], [3.838, 4.085, 7.864], [4.038, 1.479, 9.112], [3.477, 2.08, 11.534], [0.274, 1.742, 6.096], [9.128, 3.26, 12.849], [2.48, 0.129, 12.674], [6.728, 1.001, 6.594], [0.624, 3.317, 6.341], [3.712, 10.111, 13.573], [7.656, 6.803, 9.909], [9.399, 1.676, 10.68], [6.477, 1.127, 8.221], [5.342, 0.521, 9.169], [0.183, 9.217, 12.809], [5.999, 0.392, 10.615], [6.736, 4.043, 14.15], [6.797, 8.0, 7.611], [0.997, 4.223, 9.371], [1.538, 8.068, 6.023], [9.853, 0.628, 8.291], [2.889, 5.972, 6.351], [6.051, 10.086, 6.17], [1.457, 2.688, 14.996], [10.375, 4.049, 10.527], [4.785, 4.361, 5.447], [1.287, 0.662, 10.314], [2.298, 3.412, 9.84], [2.018, 1.272, 11.666], [10.18, 0.504, 9.873], [9.567, 6.902, 5.803], [1.375, 5.754, 9.242], [6.418, 10.05, 11.939], [7.428, 7.201, 11.466], [9.976, 4.324, 5.771], [4.895, 9.647, 8.491], [7.15, 6.618, 8.404], [6.222, 2.207, 5.61], [3.515, 8.532, 13.634], [0.949, 7.817, 10.679], [7.487, 4.775, 5.338], [0.604, 3.731, 7.895], [3.409, 4.463, 6.33], [5.507, 8.925, 7.173], [6.265, 3.812, 5.896], [6.304, 5.637, 13.892], [5.181, 10.502, 12.951], [0.049, 7.833, 8.192], [0.33, 3.872, 15.165], [2.859, 7.511, 6.791], [8.951, 7.538, 11.922], [9.984, 9.557, 6.192], [7.783, 10.443, 12.62], [9.77, 0.587, 6.684], [9.174, 3.665, 20.345], [2.181, 8.916, 20.352], [7.424, 10.33, 20.83], [3.924, 1.27, 22.359], [5.642, 4.847, 16.836], [3.921, 0.758, 16.981], [2.118, 3.573, 18.223], [5.676, 2.417, 21.933], [2.314, 5.085, 16.803], [2.016, 2.28, 16.545], [3.93, 8.961, 22.31], [0.399, 0.889, 17.12], [1.04, 6.536, 14.699], [2.177, 6.194, 20.542], [7.427, 6.521, 22.354], [3.907, 7.528, 18.703], [7.426, 5.08, 20.829], [2.177, 3.666, 20.348], [0.293, 4.802, 18.472], [5.679, 3.663, 20.346], [3.926, 10.329, 20.834], [7.519, 7.6, 18.463], [9.176, 8.914, 20.348], [2.95, 6.906, 14.469], [0.428, 6.52, 22.357], [5.675, 0.942, 20.545], [7.426, 1.271, 22.355], [5.658, 7.375, 16.831], [7.364, 0.907, 16.926], [3.817, 2.298, 18.346], [9.175, 2.418, 21.93], [3.928, 3.712, 22.304], [2.82, 3.035, 14.234], [2.178, 7.665, 21.934], [2.177, 0.944, 20.544], [0.426, 1.272, 22.357], [3.928, 6.519, 22.355], [9.173, 7.209, 16.598], [8.823, 4.662, 16.445], [3.917, 4.756, 18.774], [0.426, 10.331, 20.833], [3.927, 5.08, 20.829], [9.274, 8.613, 18.124], [5.502, 2.152, 16.445], [5.591, 3.414, 18.212], [4.084, 6.147, 17.284], [7.482, 4.842, 18.678], [5.715, 10.158, 16.783], [3.007, 7.61, 16.274], [5.677, 7.666, 21.93], [2.176, 2.417, 21.932], [0.426, 8.962, 22.308], [5.767, 8.756, 18.27], [3.983, 10.065, 18.663], [9.197, 10.062, 16.577], [9.176, 0.941, 20.542], [2.24, 8.68, 18.211], [5.675, 8.914, 20.346], [7.37, 6.209, 16.92], [7.513, 10.1, 18.625], [5.677, 6.192, 20.54], [0.464, 2.278, 18.562], [7.424, 8.963, 22.305], [0.453, 1.34, 14.88], [7.426, 3.714, 22.307], [7.303, 2.304, 18.364], [0.423, 3.713, 22.304], [0.426, 5.081, 20.83], [9.177, 7.666, 21.934], [9.177, 6.193, 20.543], [0.36, 9.996, 18.691], [9.119, 3.522, 18.258], [2.112, 10.207, 16.876], [8.71, 3.252, 14.809], [4.652, 5.763, 14.148], [0.284, 5.883, 16.404], [9.336, 10.257, 14.143], [7.676, 1.517, 14.913], [9.208, 2.145, 16.75], [7.194, 6.48, 14.903], [3.806, 0.503, 14.919], [5.007, 2.453, 14.159], [0.667, 7.507, 17.931]]}, "notes_on_the_results": {"known_limit": "Where our DFT code holds a lanthanide's 4f shell in the core, it uses pslibrary's PAW files with an added f projector. That projector was set by agreement with VASP, so a repeat in VASP isn't wholly independent. "}, "run_times": ["melt and quench of 2 cells with the learned potential PET-MAD, 64 runs (155 atoms): 2,363 to 4,359 s each on 4 vCPUs (AMD EPYC, Intel Xeon).", "r²SCAN relaxation in our DFT code, 127 runs (155 atoms): 109 to 729 s each on 16 vCPUs (AMD EPYC, Intel Xeon).", "HSE06 single point in our DFT code, 4 runs (155 atoms): 402 to 594 s each on 16 vCPUs (AMD EPYC)."]}